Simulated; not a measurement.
{"formula": "CuCl", "space_group": "F-43m", "property": "relaxed structure and ground state", "method": {"name": "vdW-DF3-opt2", "program": "VASP 6.6.1", "in_general": "The crystal is relaxed with density functional theory in VASP, a plane-wave PAW code, using vdW-DF3-opt2, a nonlocal van der Waals functional, with spin. DFT starts from a learned potential's guess (PET-MAD or PET-OMat) where that lies near the starting structure, and from the starting structure too where the guess goes far. A few collinear magnetic orders are tried wherever a moment survives, and the relaxation keeps the starting symmetry unless such an order lowers it. All this is at 0 K, for perfectly ordered crystals, without zero-point energy, spin–orbit coupling or a Hubbard U. VASP gives the energies, forces and stresses, and our own optimiser moves the atoms and the cell, with the stress corrected for the finite cutoff."}, "structure": {"cell": {"a": 5.365}, "sites": [["Cu", "4a", 0, 0, 0], ["Cl", "4c", 0.25, 0.25, 0.25]], "relaxed_in": "vdW-DF3-opt2", "starting_structure": "a measured one from the Crystallography Open Database", "before_relaxation": {"space_group": "F-43m", "cell": {"a": 5.42}, "sites": [["Cu", "4a", 0, 0, 0], ["Cl", "4c", 0.25, 0.25, 0.25]]}}, "values": {"volume_Å3_per_atom": 19.31, "density_g_per_cm3": 4.26, "formation_energy_eV_per_atom": -0.53, "band_gap_eV": 0.54, "least_direct_gap_eV": 0.54, "magnetic_order": "none"}, "measured": ["Measured at an unlisted temperature: a = 5.420 Å (Hull and Keen, Physical Review B, 1994; COD 9013925). The relaxed volume is 3.0% smaller."], "notes_on_the_results": {"notes": ["Relaxed CuCl: space group F-43m, 2 atoms in the primitive cell, 19.31 Å³ per atom, 4.26 g/cm³", "Neighbours: Cu has 4 Cl at 2.32 Å [CuCl₄ tetrahedron]. Cl has 4 Cu at 2.32 Å. The shortest Cu–Cu distance is 3.79 Å.", "Formation energy: −0.530 eV per atom, from fcc Cu (space group Fm-3m) and Cl₂ molecules.", "Magnetism: no moments. No lower state came from starting with parallel or opposed spins.", "Band gap (vdW-DF3-opt2): 0.54 eV, direct, at Γ."]}, "run_times": {"this_calculation": ["VASP, vdW-DF3-opt2 single point, 5 runs: from 8 s (2 atoms, 6×6×6 k-mesh, light settings) to 36 s (2 atoms, 12×12×12 k-mesh) on 16 vCPUs (AMD EPYC), summing to 81 s.", "The learned potential PET-OMat, finite-difference Hessian to precondition DFT's relaxation (2 atoms): 7 s on 4 vCPUs (Intel Xeon).", "VASP, vdW-DF3-opt2 relaxation (2 atoms, 6×6×6 k-mesh, 3 steps): 22 s on 16 vCPUs (AMD EPYC).", "VASP, vdW-DF3-opt2 single point with band energies (2 atoms, 8×8×8 k-mesh, bands at 110 k-points): 67 s on 16 vCPUs (AMD EPYC).", "Together these used 46 vCPU-minutes."]}}